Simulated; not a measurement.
{"material": "an amorphous solid of 25.7% As, 4.3% Ge, 11.4% Pb, 58.6% Se by atoms", "nominal_atomic_percent": {"As": 25.71, "Ge": 4.29, "Pb": 11.43, "Se": 58.57}, "how_its_cells_were_made": "The learned potential PET-MAD-S 1.6 cooled 6 melts of about 101 atoms (starting temperature 1100 to 1300 K) at 9 to 9.9 K/ps, under 1 GPa and with its pressure corrected to DFT's, to 45% of their starting temperature, and then to 300 K in a few ps. VASP, in r²SCAN+rVV10 without spin, then relaxed each glass's atoms and volume at 0 K. The melts were cooled under a load, which was chosen to bring six trial glasses near their measured densities. So fast a quench leaves more disorder than a real glass has, and the composition may really crystallise or unmix.", "cell": "Number 3 of 6. One cell's values scatter about the glass's.", "atoms_in_the_cell": {"As": 26, "Ge": 4, "Pb": 12, "Se": 60}, "structure": {"method": "A learned potential's quench, last relaxed in r²SCAN+rVV10 by our DFT code.", "cubic_cell_side_angstrom": 14.413, "positions_angstrom": {"As": [[8.14, 13.32, 3.13], [10.82, 3.75, 14.24], [9.03, 13.37, 5.47], [6.41, 10.36, 13.07], [9.69, 13.21, 14.23], [1.5, 9.31, 6.05], [6.84, 14.33, 12.34], [13.65, 11.28, 10.59], [12.99, 8.38, 4.74], [6.77, 0.96, 3.55], [7.18, 3.65, 0.98], [2.79, 4.7, 4.35], [2.67, 0.5, 9.65], [3.11, 8.77, 13.56], [6.03, 1.65, 9.03], [4.56, 8.38, 11.57], [11.14, 11.41, 3.07], [9.59, 5.77, 2.89], [0.02, 2.11, 4.17], [0.03, 1.22, 11.48], [4.62, 1.03, 11.97], [0.87, 8.24, 12.62], [12.55, 14.04, 11.65], [3.41, 1.42, 3.49], [1.39, 10.12, 2.56], [7.61, 8.81, 3.54]], "Ge": [[6.16, 6.89, 6.68], [2.9, 7.06, 8.14], [11.26, 5.53, 6.42], [8.37, 3.78, 7.18]], "Pb": [[13.47, 7.79, 9.04], [0.9, 4.51, 11.68], [3.21, 2.76, 0.46], [11.16, 8.63, 13.56], [14.19, 12.83, 5.56], [13.56, 0.08, 0.98], [5.65, 5.09, 10.23], [9.47, 11.83, 11.03], [4.43, 6.87, 1.27], [0.47, 2.84, 7.82], [9.35, 7.39, 9.29], [0.16, 6.66, 1.41]], "Se": [[12.87, 5.96, 4.68], [7.19, 1.74, 6.92], [13.09, 6.33, 12.25], [14.12, 9.27, 0.0], [3.16, 2.6, 5.57], [4.69, 4.53, 2.95], [0.89, 0.01, 8.07], [9.76, 7.42, 6.18], [3.44, 0.05, 13.71], [2.81, 11.14, 13.54], [2.24, 11.23, 4.67], [11.93, 5.44, 8.63], [7.52, 5.33, 5.55], [13.25, 2.86, 10.22], [0.86, 6.3, 7.37], [8.56, 3.37, 13.44], [8.52, 4.45, 9.39], [2.99, 6.74, 10.51], [11.13, 5.83, 1.02], [4.61, 14.34, 8.21], [3.07, 11.51, 1.45], [13.4, 12.07, 2.82], [8.43, 9.49, 12.2], [2.21, 5.63, 14.21], [5.19, 3.24, 12.75], [9.87, 0.03, 1.93], [6.3, 1.38, 1.21], [4.82, 14.01, 4.06], [11.29, 0.62, 13.45], [4.33, 5.44, 7.13], [11.1, 4.91, 11.96], [1.11, 9.8, 10.72], [8.88, 3.47, 2.69], [14.28, 10.51, 7.32], [2.28, 7.88, 3.02], [6.53, 7.82, 8.79], [7.11, 11.63, 8.02], [2.74, 2.92, 9.52], [7.32, 11.68, 5.69], [1.33, 0.16, 3.38], [5.95, 6.77, 12.62], [5.62, 8.44, 4.93], [7.88, 0.64, 10.32], [7.81, 7.06, 1.86], [1.04, 3.8, 2.78], [11.02, 12.01, 5.47], [14.08, 12.46, 12.64], [10.42, 3.36, 5.98], [11.19, 11.49, 0.1], [0.14, 2.44, 13.58], [9.2, 10.66, 8.55], [5.92, 10.07, 2.27], [11.66, 8.84, 6.72], [11.71, 9.84, 10.91], [6.17, 12.15, 11.43], [12.46, 1.76, 2.97], [11.38, 8.91, 3.03], [9.44, 6.56, 12.18], [3.42, 9.29, 7.56], [7.01, 11.5, 0.75]]}}, "density": {"method": "The volume that VASP's r²SCAN+rVV10 gave after the learned potential's quench.", "known_error": "It was about 4% under the measured density in 32 chalcogenide glasses and films.", "g_per_cm3": 5.25}, "thermal_conductivity": {"method": "Calculated by the harmonic theory of Allen and Feldman, in r²SCAN+rVV10 without spin, by our plane-wave PAW DFT code. That relaxed the cell's atoms again at its volume, to 0.003 eV/Å, and found its force constants by perturbation theory, at 420 eV and Γ. They were interpolated to 4×4×4 wavevectors, with the long-ranged forces of the Born charges. A mode's diffusivity sums its couplings to the others by the heat flux, and we gave that sum's delta function a Gaussian's standard deviation of 0.34 meV, which is four spacings of the lower half of the modes. The modes have Bose–Einstein statistics, and the structure is frozen at every temperature. Anharmonicity, the long free paths of sound waves, any electrons' heat and a film's interfaces are left out.", "known_error": "It usually reads low, and it failed its check on changes. For about 35 chalcogenide glasses and films at room temperature, it gave a median of about 0.75 of the measured value, and 0.6 to 1.15 for eight in ten. Most bulk selenides read about 0.7, as did Ge₂Sb₂Te₅, the best-measured film, while one laboratory's films and two Te-rich glasses mostly read high. It followed the changes among bulk Ge–Ga–Se glasses, but among like tellurides it did worse than assuming none. Other temperatures are unchecked, and many such glasses soften or crystallise below 600 K.", "at_300_k_w_per_m_k": 0.145, "along_x_y_and_z_at_300_k_w_per_m_k": [0.138, 0.146, 0.149], "by_temperature_w_per_m_k": {"100 K": 0.131, "150 K": 0.139, "200 K": 0.142, "250 K": 0.144, "300 K": 0.145, "400 K": 0.145, "500 K": 0.146, "600 K": 0.146}}, "dielectric_response": {"method": "Perturbation theory in r²SCAN+rVV10 by our DFT code, on one shifted k-point, with the ions' part from the harmonic modes at Γ. One soft mode can dominate that part in a cell.", "known_error": "These weren't checked against measurements, and defect levels in a quenched cell's gap can inflate them. In 99 chalcogenide cells the electronic constant was a median 6% above that of a method in VASP, and the static one 9%.", "electronic_dielectric_constant": 9.28, "static_dielectric_constant": 17.8, "mean_born_charges_e": {"As": 1.58, "Ge": 2.62, "Pb": 3.33, "Se": -1.52}}, "run_times": ["r²SCAN+rVV10 relaxation, perturbation theory with a field and Allen–Feldman sums in our DFT code (102 atoms): 3,831 s on 16 vCPUs (AMD EPYC)."]}